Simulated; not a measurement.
{"property": "formation energy and charge levels of a defect in a 2D semiconductor or insulator", "host": "monolayer MoTe₂ (2H)", "formula": "MoTe2", "defect": "Au on a site of Mo", "symbol": "Au_Mo", "series": ["Atoms on a site of Mo, in monolayer MoTe₂, with what is put in changing", "Monolayers with Au on the site of a cation, with the host changing"], "method": "Plane-wave PAW DFT in our DFT code, on a free-standing monolayer that repeats only in its plane, with no symmetry and no vibrations. r²SCAN+rVV10 made 103 rough relaxations in a cell of 36 sites at one k-point, from different sites, remade bonds, random moves and net spins, and from the lowest neutral shapes among 120 relaxations in the learned potential PET-MAD and in another. r²SCAN+rVV10 relaxed the lowest few at each charge in the main cell of 108 sites at Γ, and HSE06, which has no dispersion here, relaxed the lowest few of those, and each charge's shape at the next. r²SCAN+rVV10 also tried HSE06's lowest. rev-vdW-DF2 relaxed only r²SCAN+rVV10's lowest, or failing that HSE06's. Each of these three functionals has its own lattice, which is held. Forces were brought under 0.025 eV/Å. The charges from −2 to +2 were tried. The screened hybrid is a single point on HSE06's structure. It is r²SCAN with a share of exact exchange that follows the sheet's calculated screening, from 5% at short range to 100% at long range. Spin–orbit coupling is only in the values that name it, which are single points with any moment along the normal. Each listed charge's lowest state in the main cell was tested by our DFT code's search for lower electronic states. A charged cell is corrected to a lone defect by our own form of the dielectric-slab correction (after Komsa and others, Phys. Rev. X 4, 031044), with r²SCAN+rVV10's static polarisabilities and the far atoms' potentials.", "lab_check_and_known_error": "This kind missed its lab check for levels, sites and ionisation energies, and passed it for the type of doping. The levels were measured by tunnelling in Mo and W dichalcogenides on substrates, while these sheets are free, and are themselves uncertain by 0.1 to 0.35 eV. With spin–orbit shifts added, HSE06's one-electron levels missed 21 measured depths by 0.30 eV on average (14% of the gap, against a mark of 10%), mostly by being shallower, and ordered 87% of clearly different pairs rightly. Its charge transition levels missed 12 by 0.29 eV (15%), the screened hybrid's by 0.27 (14%), and both ordered only 55% rightly. HSE06 had the measured type of doping in 24 of 26 cases, and the site, shape or spin in 10 of 14, some of them measured on thicker crystals, and two hosts' ionisation energies missed by 3% on average. Before doubtful measurements were set aside those were 25 of 29, 10 of 15 and, for three hosts, 6%. No formation energy was checked against a measurement. In r²SCAN+rVV10, and mostly in Mo and W dichalcogenides, a cell about twice as large moved formation energies and levels by 0.02 eV on average (under 1% of the mean energy or gap), though a shallow carrier's can move by 0.2. In that functional VASP repeated 49 formation energies to 0.02 eV on average (0.7% of their mean size), and 99 levels to under 0.01 eV (0.3% of the gap). In 59 cases from across this kind, a search with three times the starts found an HSE06 state that was over 0.1 eV lower (4% of a typical gap) at 10 of 195 charges, by up to 0.85 eV, though at none in a Mo or W dichalcogenide.", "definitions": "A defect counts as named while its guests stay near their sites and no other atom leaves its own by most of a bond. Other defects of the same atoms, such as swaps, weren't searched in full. Charge transition levels are thermodynamic, between the lowest shapes and spins found at each charge, and include the weakly screened energy of charging a sheet in vacuum. Of the band gaps, only the screened hybrid's and G₀W₀'s have that energy too, so a level just beyond another method's edge (a negative depth) can be inside a free sheet's gap. The screened hybrid's depths can be a few tenths of an eV too large, as its gap is mostly wider than G₀W₀'s and lacks spin–orbit coupling. A substrate or a dielectric would narrow the gap, and make donors and acceptors shallower. A carrier spreads over the cell if its mean weight on the outer half of the atoms is over 60% of that on all. A charge that is only such a carrier isn't counted, and a method that doesn't hold a charge has no value for its levels. A defect that is positive at mid-gap acts as a donor, and one that is negative as an acceptor, while a neutral one may still be a deep trap. There two charges are given where a level lies within 0.1 eV, and a neutral defect's spread carrier counts as given up. The screening length is 2π times the in-plane polarisability. One-electron levels are Kohn–Sham eigenvalues above that method's valence band, aligned by the far atoms with no charge correction. They're among the ten bands on either side of the last filled one, less those that spread over the cell. Without spin or spin–orbit coupling each holds two electrons. HSE06's solid reservoirs have r²SCAN+rVV10's cells, which are scaled to its own minimum unless they hold layers, chains or molecules. In a limit that is rich in one of the host's elements, the monolayer sets the other's, and no further compound is considered. A method in which the monolayer is unstable against its elements has no such limits. Heights count from the bent sheet, and nearest atoms are in Å from the defect's middle, with z along the normal. Moments are Hirshfeld's. A small v is a vacancy.", "notes": ["Au_Mo(+2) has another spin within 0.05 eV in HSE06, so its spin is undecided.", "Au_Mo(+1) is counted, in r²SCAN+rVV10 and the runs that start from it, with a net spin of 4 μB.", "Au_Mo(+1) has another spin within 0.05 eV in HSE06, so its spin is undecided.", "Au_Mo(+1) has opposed moments in HSE06, which favours them, so it may be a broken-symmetry stand-in for the true spin state. Its largest moment is 0.8 μB there, and 0.6 in r²SCAN+rVV10.", "Au_Mo(0) has another spin within 0.05 eV in HSE06, so its spin is undecided.", "Au_Mo(0) has opposed moments in HSE06, which favours them, so it may be a broken-symmetry stand-in for the true spin state. Its largest moment is 0.8 μB there, and 0.7 in r²SCAN+rVV10.", "Au_Mo(-1) is counted, in r²SCAN+rVV10 and the runs that start from it, with a net spin of 2 μB.", "Au_Mo(-1) has another spin within 0.05 eV in HSE06, so its spin is undecided.", "Au_Mo(-1) has opposed moments in HSE06, which favours them, so it may be a broken-symmetry stand-in for the true spin state. Its largest moment is 0.9 μB there, and 0.7 in r²SCAN+rVV10.", "Au_Mo(-2) has opposed moments in HSE06, which favours them, so it may be a broken-symmetry stand-in for the true spin state. Its largest moment is 0.9 μB there, and 0.7 in r²SCAN+rVV10.", "In the screened hybrid the charge -2 isn't listed as stable, since it's the lowest only at Fermi levels where the perfect sheet itself traps carriers, or within 0.05 eV of those."], "host_values": {"lattice_constants_Å": {"HSE06": [3.512], "r²SCAN+rVV10": [3.54], "rev-vdW-DF2": [3.538]}, "bonds_in_HSE06_Å": {"Mo–Te": [2.7]}, "band_gap_eV": {"HSE06": 1.57, "screened hybrid": 1.9, "r²SCAN+rVV10": 1.17, "rev-vdW-DF2": 1.11, "r²SCAN+rVV10 with spin–orbit coupling": 1.04, "G₀W₀ from r²SCAN, on HSE06's structure": 1.67}, "valence_band_from_the_vacuum_eV": {"HSE06": -5.22, "screened hybrid": -5.4, "r²SCAN+rVV10": -5.08, "rev-vdW-DF2": -5.08, "r²SCAN+rVV10 with spin–orbit coupling": -4.95}, "static_screening_length_in_r²SCAN+rVV10_Å": 67.6, "carriers_trapped_by_the_perfect_sheet": {"about": "In the same cells and methods, the sheet with no defect was searched for a pair of holes or of electrons that traps itself, from joined atoms and broken bonds, and in HSE06 for a single carrier, from a few distortions. A positive depth means that they are lower trapped than in the band, and a negative one that the state is metastable. No barrier to trapping was calculated, and none of this was checked against a measurement.", "states": [{"carriers": "an electron", "structure_in_HSE06": "No bond is made or broken. The largest moment is 0.78 μB, on Mo.", "transition": "(0/-1)", "below_the_conduction_band_eV": {"HSE06": -0.06, "screened hybrid": 0.02}}, {"carriers": "two electrons", "structure_in_HSE06": "No bond is made or broken. The largest moment is 0.80 μB, on Mo.", "transition": "(0/-2)", "below_the_conduction_band_eV": {"HSE06": -0.33, "screened hybrid": -0.24}}]}, "formation_energy_eV_per_formula_unit": {"HSE06": -1.0, "r²SCAN+rVV10": -0.66, "rev-vdW-DF2": -0.53}}, "formation_energy_when_neutral_eV": {"from fcc Au and bcc Mo": {"HSE06": 3.5, "r²SCAN+rVV10": 3.4, "rev-vdW-DF2": 3.34}, "on the two limits": "They are lower bounds, since a guest's own compounds with the host's elements may form first, which can raise them by several eV.", "Mo-rich, with Au from fcc Au": {"HSE06": 3.5, "r²SCAN+rVV10": 3.4, "rev-vdW-DF2": 3.34}, "Te-rich, with Au from fcc Au": {"HSE06": 2.5, "r²SCAN+rVV10": 2.74, "rev-vdW-DF2": 2.8}}, "charge_with_the_Fermi_level_at_mid_gap": {"HSE06": "0", "screened hybrid": "0", "r²SCAN+rVV10": "0", "rev-vdW-DF2": "0"}, "charges_stable_within_the_gap": {"HSE06": [1, 0, -1], "screened hybrid": [1, 0, -1]}, "charge_transition_levels": [{"transition": "(+2/+1)", "caution": "Some of these results are doubtful; see the notes after them.", "from_the_vacuum_eV": {"HSE06": -5.56, "screened hybrid": -5.48, "r²SCAN+rVV10": -5.53, "rev-vdW-DF2": -5.48, "r²SCAN+rVV10 with spin–orbit coupling": -5.5}, "above_the_valence_band_eV": {"HSE06": -0.34, "screened hybrid": -0.08, "r²SCAN+rVV10": -0.46, "rev-vdW-DF2": -0.4, "r²SCAN+rVV10 with spin–orbit coupling": -0.55}, "below_the_conduction_band_eV": {"HSE06": 1.91, "screened hybrid": 1.99, "r²SCAN+rVV10": 1.63, "rev-vdW-DF2": 1.51, "r²SCAN+rVV10 with spin–orbit coupling": 1.59}, "notes_on_the_results": {"caution": ["At the charge +1, r²SCAN+rVV10 has another shape or spin than HSE06, and rev-vdW-DF2 starts from that."]}}, {"transition": "(+1/0)", "caution": "Some of these results are doubtful; see the notes after them.", "from_the_vacuum_eV": {"HSE06": -4.98, "screened hybrid": -4.93, "r²SCAN+rVV10": -4.96, "rev-vdW-DF2": -5.07, "r²SCAN+rVV10 with spin–orbit coupling": -4.94}, "above_the_valence_band_eV": {"HSE06": 0.23, "screened hybrid": 0.47, "r²SCAN+rVV10": 0.12, "rev-vdW-DF2": 0.01, "r²SCAN+rVV10 with spin–orbit coupling": 0.01}, "below_the_conduction_band_eV": {"HSE06": 1.34, "screened hybrid": 1.43, "r²SCAN+rVV10": 1.05, "rev-vdW-DF2": 1.1, "r²SCAN+rVV10 with spin–orbit coupling": 1.03}, "notes_on_the_results": {"caution": ["At the charge +1, r²SCAN+rVV10 has another shape or spin than HSE06, and rev-vdW-DF2 starts from that."]}}, {"transition": "(0/-1)", "caution": "Some of these results are doubtful; see the notes after them.", "from_the_vacuum_eV": {"HSE06": -4.23, "screened hybrid": -4.15, "r²SCAN+rVV10": -4.24, "rev-vdW-DF2": -4.23, "r²SCAN+rVV10 with spin–orbit coupling": -4.22}, "above_the_valence_band_eV": {"HSE06": 0.98, "screened hybrid": 1.24, "r²SCAN+rVV10": 0.84, "rev-vdW-DF2": 0.85, "r²SCAN+rVV10 with spin–orbit coupling": 0.72}, "below_the_conduction_band_eV": {"HSE06": 0.59, "screened hybrid": 0.66, "r²SCAN+rVV10": 0.34, "rev-vdW-DF2": 0.25, "r²SCAN+rVV10 with spin–orbit coupling": 0.31}, "notes_on_the_results": {"caution": ["At the charge -1, r²SCAN+rVV10 has another shape or spin than HSE06, and rev-vdW-DF2 starts from that."]}}, {"transition": "(-1/-2)", "from_the_vacuum_eV": {"HSE06": -3.52, "screened hybrid": -3.56, "r²SCAN+rVV10": -3.6, "rev-vdW-DF2": -3.72, "r²SCAN+rVV10 with spin–orbit coupling": -3.59}, "above_the_valence_band_eV": {"HSE06": 1.69, "screened hybrid": 1.84, "r²SCAN+rVV10": 1.47, "rev-vdW-DF2": 1.36, "r²SCAN+rVV10 with spin–orbit coupling": 1.35}, "below_the_conduction_band_eV": {"HSE06": -0.12, "screened hybrid": 0.06, "r²SCAN+rVV10": -0.3, "rev-vdW-DF2": -0.25, "r²SCAN+rVV10 with spin–orbit coupling": -0.32}, "notes_on_the_results": {"caution": ["In HSE06 and the screened hybrid the perfect sheet's own level for trapped electrons is deeper than this one or within 0.2 eV of it, so in this step the defect holds them little better, if at all. At the charge -1, r²SCAN+rVV10 has another shape or spin than HSE06, and rev-vdW-DF2 starts from that."]}}], "agreement_of_the_methods": "HSE06, r²SCAN+rVV10 and rev-vdW-DF2 agree on the sign of the formation energy from the elements, and span 0.16 eV, or 5% of the largest. HSE06, screened hybrid, r²SCAN+rVV10 and rev-vdW-DF2 agree on its charge at mid-gap. From the vacuum, the 4 functionals' (+2/+1) levels span 0.08 eV, or 5% of HSE06's gap. From the vacuum, the 4 functionals' (+1/0) levels span 0.14 eV, or 9% of HSE06's gap. From the vacuum, the 4 functionals' (0/-1) levels span 0.09 eV, or 6% of HSE06's gap. From the vacuum, the 4 functionals' (-1/-2) levels span 0.20 eV, or 13% of HSE06's gap.", "states": [{"charge": 2, "method": "HSE06", "net_spin_μB": 3, "structure": "One Au lies 0.17 Å along the normal and 0.63 Å sideways from a site of Mo, with 5 Te at 2.67 (×4) and 2.86 Å and 2 Mo at 3.11 Å. From it, that site's other neighbours are 1 Te at 3.49 Å.", "largest_moments_μB": ["Te 0.55", "Mo 0.53", "Mo 0.52", "Mo 0.44", "Mo 0.44", "Mo 0.18", "Mo 0.18"], "Bader_charges_e": ["Au -0.43"], "one_electron_levels_in_the_gap_eV": {"HSE06": ["0.69: up, empty, 55% on Mo, 40% on Te, 6% on Au", "1.04: up, empty, 68% on Te, 19% on Mo, 13% on Au", "1.20: up, empty, 69% on Mo, 30% on Te", "1.56: up, empty, 60% on Mo, 39% on Te", "0.80: down, empty, 48% on Mo, 47% on Te, 5% on Au", "0.88: down, empty, 64% on Mo, 33% on Te", "0.94: down, empty, 65% on Te, 30% on Mo, 5% on Au", "1.00: down, empty, 66% on Mo, 32% on Te", "1.12: down, empty, 66% on Te, 22% on Mo, 12% on Au"], "r²SCAN+rVV10 with spin–orbit coupling": ["0.26: empty", "0.34: empty", "0.39: empty", "0.46: empty", "0.50: empty", "0.63: empty", "0.69: empty", "0.77: empty"]}, "charge_correction_eV": 2.57, "nearest_atoms": ["Au 0.00 0.00 0.19", "Te 0.00 2.55 1.47", "Te 2.02 -0.46 1.86", "Te -2.02 -0.46 1.86", "Te 1.88 -0.39 -1.66", "Te -1.88 -0.39 -1.66", "Te 0.00 2.84 -1.83", "Mo 1.88 -2.48 0.08", "Mo -1.88 -2.48 0.08", "Mo -1.87 3.80 -0.07", "Mo 1.87 3.80 -0.07", "Mo -3.72 0.66 0.03", "Mo 3.72 0.66 0.03", "Te 0.00 -3.44 1.83", "Te 0.00 -3.40 -1.70"], "next_states_found": [{"higher_by_eV": {"HSE06": 0.01}, "net_spin_μB": 1, "structure": "One Au lies 0.17 Å along the normal and 0.63 Å sideways from a site of Mo, with 5 Te at 2.67 (×4) and 2.86 Å and 2 Mo at 3.11 Å. From it, that site's other neighbours are 1 Te at 3.47 Å. Its moments are opposed (a broken-symmetry state), so this isn't a true gap between multiplets."}]}, {"charge": 1, "method": "HSE06", "net_spin_μB": 2, "structure": "One Au lies 0.16 Å along the normal and 0.65 Å sideways from a site of Mo, with 5 Te at 2.66 (×4) and 2.92 Å and 2 Mo at 3.09 and 3.13 Å. From it, that site's other neighbours are 1 Te at 3.51 Å.", "largest_moments_μB": ["Mo 0.85", "Mo 0.76", "Mo 0.54", "Te -0.52", "Mo 0.44", "Mo 0.35", "Te -0.23"], "Bader_charges_e": ["Au -0.41"], "one_electron_levels_in_the_gap_eV": {"HSE06": ["0.06: up, filled, 69% on Mo, 29% on Te", "0.95: up, empty, 57% on Mo, 41% on Te", "0.99: up, empty, 73% on Te, 23% on Mo, 5% on Au", "1.19: up, empty, 69% on Te, 17% on Mo, 13% on Au", "1.48: up, empty, 61% on Mo, 37% on Te", "0.93: down, empty, 65% on Mo, 33% on Te", "1.00: down, empty, 64% on Mo, 29% on Te, 6% on Au", "1.18: down, empty, 63% on Te, 25% on Mo, 12% on Au", "1.31: down, empty, 63% on Mo, 35% on Te"], "r²SCAN+rVV10 with spin–orbit coupling": ["0.08: filled", "0.49: empty", "0.54: empty", "0.58: empty", "0.64 (×2): empty", "0.75: empty", "0.83: empty"]}, "charge_correction_eV": 0.65, "nearest_atoms": ["Au 0.00 0.00 0.17", "Te 0.02 2.62 1.46", "Te -1.99 -0.44 1.87", "Te 2.02 -0.44 1.84", "Te 1.89 -0.37 -1.65", "Te -1.87 -0.38 -1.68", "Te 0.02 2.89 -1.82", "Mo -1.86 -2.47 0.07", "Mo 1.89 -2.49 0.07", "Mo -1.85 3.85 -0.07", "Mo -3.70 0.67 0.03", "Mo 1.80 3.95 -0.08", "Mo 3.80 0.56 0.03", "Te 0.01 -3.42 1.83", "Te 0.01 -3.39 -1.70"], "next_states_found": [{"higher_by_eV": {"HSE06": 0.03}, "net_spin_μB": 4, "structure": "One Au lies 0.05 Å along the normal and 0.67 Å sideways from a site of Mo, with 5 Te at 2.65 (×4) and 3.16 Å and 2 Mo at 3.11 Å. From it, that site's other neighbours are 1 Te at 3.32 Å."}, {"higher_by_eV": {"HSE06": 0.49}, "net_spin_μB": 0, "structure": "One Au lies 0.31 Å along the normal and 0.71 Å sideways from a site of Mo, with 5 Te at 2.66 (×4) and 2.82 Å and 2 Mo at 3.05 and 3.10 Å. From it, that site's other neighbours are 1 Te at 3.75 Å. The sheet bends by 0.1 Å across the cell."}]}, {"charge": 0, "method": "HSE06", "net_spin_μB": 1, "structure": "One Au lies 0.16 Å along the normal and 0.69 Å sideways from a site of Mo, with 5 Te at 2.65 (×4) and 2.94 Å and 2 Mo at 3.09 Å. From it, that site's other neighbours are 1 Te at 3.50 Å.", "largest_moments_μB": ["Mo 0.80", "Mo 0.80", "Mo -0.67", "Mo -0.67", "Te 0.56", "Mo -0.32", "Mo -0.32"], "Bader_charges_e": ["Au -0.41"], "one_electron_levels_in_the_gap_eV": {"HSE06": ["0.08: up, filled, 58% on Mo, 41% on Te", "0.17: up, filled, 65% on Mo, 34% on Te", "1.02: up, empty, 62% on Mo, 32% on Te, 7% on Au", "1.25: up, empty, 69% on Te, 17% on Mo, 14% on Au", "0.07: down, filled, 68% on Mo, 28% on Te", "0.11: down, filled, 69% on Mo, 31% on Te", "1.09: down, empty, 82% on Te, 15% on Mo", "1.13: down, empty, 54% on Mo, 41% on Te", "1.25: down, empty, 68% on Te, 18% on Mo, 13% on Au", "1.44: down, empty, 67% on Mo, 30% on Te"], "r²SCAN+rVV10 with spin–orbit coupling": ["0.03: filled", "0.07: filled", "0.13 (×2): filled", "0.53: empty", "0.62: empty", "0.68: empty", "0.81 (×2): empty", "0.99: empty"]}, "nearest_atoms": ["Au 0.00 0.00 0.18", "Te 0.00 2.64 1.48", "Te 2.01 -0.39 1.86", "Te -2.01 -0.39 1.86", "Te 1.88 -0.33 -1.65", "Te -1.88 -0.33 -1.65", "Te 0.00 2.88 -1.80", "Mo 1.89 -2.44 0.08", "Mo -1.89 -2.44 0.08", "Mo -1.80 3.93 -0.08", "Mo 1.80 3.93 -0.08", "Te 0.00 -3.38 1.83", "Mo 3.77 0.65 0.03", "Mo -3.77 0.65 0.03", "Te 0.00 -3.35 -1.68"], "next_states_found": [{"higher_by_eV": {"HSE06": 0.03}, "net_spin_μB": 3, "structure": "One Au lies 0.16 Å along the normal and 0.67 Å sideways from a site of Mo, with 5 Te at 2.65 (×4) and 2.95 Å and 2 Mo at 3.11 Å. From it, that site's other neighbours are 1 Te at 3.54 Å. Its moments are opposed (a broken-symmetry state), so this isn't a true gap between multiplets."}, {"higher_by_eV": {"HSE06": 0.06}, "net_spin_μB": 1, "structure": "One Au lies 0.15 Å along the normal and 0.68 Å sideways from a site of Mo, with 5 Te at 2.65 (×4) and 2.92 Å and 2 Mo at 3.09 Å. From it, that site's other neighbours are 1 Te at 3.52 Å. Its moments are opposed (a broken-symmetry state), so this isn't a true gap between multiplets."}]}, {"charge": -1, "method": "HSE06", "net_spin_μB": 0, "structure": "One Au lies 0.05 Å along the normal and 0.69 Å sideways from a site of Mo, with 5 Te at 2.63 (×4) and 3.16 Å and 2 Mo at 3.11 and 3.17 Å. From it, that site's other neighbours are 1 Te at 3.32 Å.", "largest_moments_μB": ["Mo -0.89", "Mo -0.79", "Mo 0.78", "Mo 0.66", "Mo -0.62", "Mo -0.50", "Te 0.47"], "Bader_charges_e": ["Au -0.38"], "one_electron_levels_in_the_gap_eV": {"HSE06": ["0.10: up, filled, 53% on Te, 45% on Mo", "0.16: up, filled, 58% on Te, 39% on Mo", "0.42: up, filled, 61% on Mo, 33% on Te, 6% on Au", "1.39: up, empty, 58% on Mo, 38% on Te", "1.42: up, empty, 61% on Te, 28% on Mo, 11% on Au", "0.04: down, filled, 69% on Mo, 30% on Te", "0.13: down, filled, 70% on Mo, 29% on Te", "0.26: down, filled, 66% on Mo, 31% on Te", "1.26: down, empty, 84% on Te, 13% on Mo", "1.43: down, empty, 52% on Mo, 45% on Te", "1.47: down, empty, 68% on Te, 18% on Mo, 14% on Au"], "r²SCAN+rVV10 with spin–orbit coupling": ["0.08: filled", "0.18 (×2): filled", "0.27: filled", "0.37: filled", "0.77: empty", "0.80: empty", "0.94: empty", "0.97: empty"]}, "charge_correction_eV": 0.63, "nearest_atoms": ["Au 0.00 0.00 -0.05", "Te -2.38 -1.41 -1.58", "Te -0.63 1.83 1.73", "Te -0.63 1.88 -1.79", "Te 1.28 -1.48 1.71", "Te 1.32 -1.50 -1.78", "Te -2.44 -1.44 1.68", "Mo 1.21 2.87 -0.02", "Mo 3.15 -0.43 -0.02", "Mo -2.51 -3.57 0.02", "Mo 1.35 -3.59 -0.01", "Mo -4.35 -0.49 0.02", "Te 2.94 1.67 -1.77", "Mo -2.38 2.98 -0.01", "Te 2.93 1.67 1.73"], "next_states_found": [{"higher_by_eV": {"HSE06": 0.02}, "net_spin_μB": 2, "structure": "One Au lies 0.74 Å sideways from a site of Mo, with 5 Te at 2.63 (×4) and 3.21 Å and 2 Mo at 3.08 and 3.12 Å. From it, that site's other neighbours are 1 Te at 3.33 Å. Its moments are opposed (a broken-symmetry state), so this isn't a true gap between multiplets."}, {"higher_by_eV": {"HSE06": 0.09}, "net_spin_μB": 4, "structure": "One Au lies 0.29 Å along the normal and 0.69 Å sideways from a site of Mo, with 5 Te at 2.65 (×4) and 2.87 Å and 2 Mo at 3.09 Å. From it, that site's other neighbours are 1 Te at 3.82 Å. The sheet bends by 0.1 Å across the cell."}]}, {"charge": -2, "method": "HSE06", "net_spin_μB": 1, "structure": "One Au lies 0.26 Å along the normal and 0.70 Å sideways from a site of Mo, with 5 Te at 2.63 (×3), 2.64 and 2.95 Å and 2 Mo at 3.11 and 3.17 Å. From it, that site's other neighbours are 1 Te at 3.79 Å.", "largest_moments_μB": ["Mo 0.89", "Mo -0.79", "Mo 0.77", "Mo -0.69", "Mo 0.61", "Mo 0.57", "Mo -0.18"], "Bader_charges_e": ["Au -0.36"], "one_electron_levels_in_the_gap_eV": {"HSE06": ["0.08: up, filled, 65% on Mo, 33% on Te", "0.21: up, filled, 70% on Mo, 29% on Te", "0.35: up, filled, 66% on Mo, 30% on Te", "0.62: up, filled, 77% on Te, 20% on Mo", "1.49: up, empty, 51% on Te, 43% on Mo, 6% on Au", "0.18: down, filled, 62% on Mo, 36% on Te", "0.49: down, filled, 54% on Te, 42% on Mo", "0.59: down, filled, 59% on Te, 36% on Mo, 6% on Au", "1.43: down, empty, 50% on Mo, 44% on Te, 6% on Au"], "r²SCAN+rVV10 with spin–orbit coupling": ["0.14: filled", "0.27 (×2): filled", "0.32: filled", "0.38: filled", "0.46: filled", "0.54: filled", "0.87: empty", "1.03 (×2): empty"]}, "charge_correction_eV": 2.6, "nearest_atoms": ["Au 0.00 0.00 -0.31", "Te -2.36 -1.33 -1.50", "Te -0.66 1.72 1.56", "Te 1.15 -1.41 1.57", "Te 1.37 -1.53 -1.95", "Te -0.66 1.97 -1.94", "Te -2.62 -1.47 2.01", "Mo 3.07 -0.40 -0.13", "Mo 1.18 2.93 -0.12", "Mo -4.31 -0.42 0.10", "Te 2.91 1.72 -1.86", "Mo -2.61 -3.47 0.09", "Mo -2.44 2.95 -0.06", "Mo 1.37 -3.55 -0.08", "Te 2.87 1.68 1.64"], "next_states_found": [{"higher_by_eV": {"HSE06": 0.09}, "net_spin_μB": 3, "structure": "One Au lies 0.25 Å along the normal and 0.69 Å sideways from a site of Mo, with 5 Te at 2.62 (×2), 2.64 (×2) and 2.97 Å and 2 Mo at 3.10 and 3.16 Å. From it, that site's other neighbours are 1 Te at 3.80 Å. Its moments are opposed (a broken-symmetry state), so this isn't a true gap between multiplets."}, {"higher_by_eV": {"HSE06": 0.13}, "net_spin_μB": 1, "structure": "One Au lies 0.69 Å sideways from a site of Mo, with 6 Te at 2.63 (×4), 3.23 and 3.27 Å and 2 Mo at 3.17 Å. Its moments are opposed (a broken-symmetry state), so this isn't a true gap between multiplets."}]}], "lowest_neutral_shapes_of_the_search": [{"method": "r²SCAN+rVV10, roughly, in the small cell", "above_the_lowest_eV": 0.0, "net_spin_μB": 1, "structure": "One Au lies 0.11 Å along the normal and 0.74 Å sideways from a site of Mo, with 5 Te at 2.66 (×4) and 3.05 Å and 2 Mo at 3.07 Å. From it, that site's other neighbours are 1 Te at 3.47 Å."}, {"method": "r²SCAN+rVV10, roughly, in the small cell", "above_the_lowest_eV": 0.31, "net_spin_μB": 1, "structure": "One Au lies 0.08 Å sideways from a site of Mo, with 6 Te at 2.74 (×4) and 2.77 (×2) Å."}], "run_times": ["r²SCAN+rVV10 single point in our DFT code (36 atoms): 14 s on 4 vCPUs (AMD EPYC).", "r²SCAN+rVV10 rough relaxations of the search, up to eight in turn, in our DFT code, 26 runs (36 atoms): 60 to 3,117 s each on 4 vCPUs (AMD EPYC, Intel Xeon).", "relaxations with a learned potential, and not DFT (36 atoms): 11 s on one shared H100.", "relaxations with the learned potential PET-MAD, and not DFT (36 atoms): 50 s on 16 vCPUs (Intel Xeon).", "r²SCAN+rVV10 single point in our DFT code, 7 runs (108 atoms): 43 to 512 s each on 16 vCPUs (AMD EPYC, Intel Xeon).", "r²SCAN+rVV10 relaxation in our DFT code, 22 runs (108 atoms): 124 to 602 s each on 16 vCPUs (AMD EPYC, AMD EPYC 9755, Intel Xeon).", "HSE06 single point in our DFT code (108 atoms): 14 s on one H100.", "HSE06 relaxation in our DFT code, 28 runs (108 atoms): 377 to 7,640 s each on 16 vCPUs (AMD EPYC, AMD EPYC 9755, Intel Xeon).", "HSE06 search for a lower electronic state in our DFT code, 6 runs (108 atoms): 976 to 4,366 s each on 32 vCPUs (AMD EPYC, AMD EPYC 9755, Intel Xeon).", "r²SCAN+rVV10 search for a lower electronic state in our DFT code, 8 runs (108 atoms): 311 to 1,439 s each on 16 vCPUs (AMD EPYC, Intel Xeon, Intel Xeon 6975P-C).", "screened hybrid single point in our DFT code (108 atoms): 31 s on one H200.", "screened hybrid single point with a search for a lower electronic state in our DFT code, 5 runs (108 atoms): 134 to 183 s each on one H100.", "rev-vdW-DF2 single point in our DFT code (108 atoms): 26 s on 16 vCPUs (AMD EPYC).", "rev-vdW-DF2 relaxation with a search for a lower electronic state in our DFT code, 5 runs (108 atoms): 288 to 720 s each on 16 vCPUs (AMD EPYC, Intel Xeon).", "r²SCAN+rVV10 spin–orbit single point in our DFT code (108 atoms): 15 s on one H200.", "r²SCAN+rVV10 spin–orbit single point with a search for a lower electronic state in our DFT code, 5 runs (108 atoms): 59 to 70 s each on one H100."]}